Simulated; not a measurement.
{"material": "Ni₂Ga with Co on 2 of 16 Ni sites and Zn on 3 of 8 Ga sites", "family": "alloyed compounds of solder joints and wire bonds", "design": {"compound": "Ni2Ga", "pad_additive": "Co", "pad_percent": 10, "solder_additive": "Zn", "solder_percent": 40}, "method": "r²SCAN with PAW at 550 eV and 0.25 eV of Methfessel–Paxton smearing, on a k-mesh that stands for a block about 54 Å wide (80 Å for cells of up to eight atoms). The cell and atoms are relaxed within their starting symmetry, from a measured structure or a listed one that a learned potential may have relaxed. Additives sit where the learned potential PET-MAD, by relaxing candidates, finds them lowest. The elements and rivals were relaxed beforehand in the same way. Where a crystal has no moments and its bands overlap by under 0.4 eV, its gap is given too, in r²SCAN and HSE06, without spin–orbit coupling.", "check_against_measurements": {"summary": "For plain compounds the change of volume passed its check against diffraction, where differences between two missed by 1.6 percentage points (root mean square, 106 crystals), or 2.1 for those of Fe and Co (19). So did an additive's effect on it in alloys without Fe or Co, missing by 0.8 in 10 series. The heat was compared with calorimetry on 52 crystals, and on 11 additions, whose effects it missed by 3.7 kJ for each mole of atoms, against a bar of 2.5, and the energy above rivals is unchecked.", "properties": {"change of volume": {"bar": "missed, with an error in an additive's effect of 1.01 percentage points in alloys with Fe or Co, the only ones that missed, against a bar of 1 and 1.7 for predicting no change", "least_change_taken_as_resolved": "2.2 percentage points"}, "heat of reaction": {"bar": "missed, with an error in a change of 11 kJ for each mole of atoms, against a bar of 8 and 27 for predicting no change", "least_change_taken_as_resolved": "11.1 kJ/mol of atoms"}}}, "no_result": "The electrons did not reach self-consistency.", "run_times": ["search of arrangements with the learned potential PET-MAD (24 atoms): 63 s on 16 vCPUs (AMD EPYC).", "a step, with no result: 2,395 s on 16 vCPUs (AMD EPYC)."]}